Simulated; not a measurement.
{"step": "SiF2I* → SiF2* + I*", "face": "hexagonal MoSi₂(10-11)", "about": "Part of a network of reactions for the thermal atomic layer deposition of MoSi2 on itself. The slab was cut from the crystal at rev-vdW-DF2's lattice (a = 4.612, c = 6.600 Å), and is 6.8 Å thick, with its lowest 45% of atoms held and Si outermost. In rev-vdW-DF2 it had the lowest surface energy, by only 0.7%, of 24 endings of 6 low-index faces that aren't polar, each in its smallest cell, at chemical potentials midway between those of the film's equilibria with its two neighbouring solids. In rev-vdW-DF2's tests of this slab with Cl, CO and an adatom, a finer k-mesh than the energies' moved an energy of adsorption by up to 0.02 eV (1.5%), a wider cell (where the site was the same) by 0.02 eV (1.3%), and more held layers by 0.03 eV (2.0%), where the percentages are of those energies' mean size. The solid MoSi2 of a cycle's reactions is the usual form, against which this one's static energy is +0.028 eV an atom in rev-vdW-DF2. The film is taken to be this form of the crystal, though it may grow in another, or be amorphous.", "method": "Plane-wave PAW DFT in our DFT code. rev-vdW-DF2 made the structures and vibrations, from starts that learned potentials proposed, and r²SCAN+rVV10, optB88-vdW and RPBE are single points on those structures. optB88-vdW is close kin to rev-vdW-DF2, so their agreement shows little, and RPBE has no dispersion, so it binds large fragments too weakly. A star marks what is adsorbed. Each fragment is alone in its cell on a clean face, where a film that grows is crowded and rough. Energies are electronic, with no zero-point energy unless they say so. The slab is Mo18Si42, with its lowest 27 atoms held, in a cell of 1.07 nm² by 22.5 Å, with a dipole correction. Its k-mesh is 2×2 shifted for structures and 3×3 for energies, which are extrapolated from a Gaussian smearing of 0.2 eV. Each energy had a search for lower electronic states. rev-vdW-DF2's also tested for a magnet, and the other methods have spin only where it found one. Wavenumbers are with the slab held still, so by the reduced mass the stretch of a bond to one of its atoms is too low, by up to about half where that atom is much the lighter. Reactants and products are each at their lowest found, and apart, from runs that aren't among those timed here. Atoms count as bonded within 1.22 times the sum of their covalent radii plus 0.1 Å, and hollows of different stacking aren't told apart.", "search": "The learned potential PET-MAD began 18 scans and 40 guesses with the bonds half made, and refined the lowest, which it also tried at 24 other places. Another learned potential climbed from 32 copies of the lowest tops. DFT tried 2 of the lowest paths, and a lower one may exist. Moves between sites and conformers are taken to be faster than the step. One calculator jumped between all these structures, which is the likely cause of any warning on its trajectory's energy.", "known_errors": ["Against 15 barriers of small molecules on Ru, Rh, Ir and NiAl, derived from measurements (three are those of functionals that match molecular beams, one of them RPBE), the mean absolute error was 0.41 eV (46% of the mean size) in rev-vdW-DF2, 0.50 (55%) in r²SCAN+rVV10, 0.35 (39%) in optB88-vdW and 0.16 (18%) in RPBE. On average rev-vdW-DF2 put the 7 from the gas 0.56 eV (77%) too low, the 5 splittings on the surface 0.29 eV (31%) too low and the 3 recombinations 0.28 eV (22%) too high. In rev-vdW-DF2, 29 differences between them of over 0.2 eV (0.87 on average) were 58% off, and 86% had the right sign. So rev-vdW-DF2 missed our pass mark (0.2 eV and 25%, with differences under 50% off and 85% right in sign). RPBE met it. Trends between faces are barely tested. No measured case had a halogen, a precursor or a large ligand, or was on Mo or a silicide.", "A random 162 steps were searched again on PET-MAD alone, about three times as hard and from another seed. In rev-vdW-DF2 its top was over 0.1 eV lower (about 14% of a typical barrier) in 24, and that much higher in 11. Only 10 of the lower ones were converged saddles that lead to the products, and those were at most 0.5 eV lower.", "As a test of the program alone, VASP made r²SCAN+rVV10 single points on the same structures for 1099 steps of smaller fragments without spin. Its barriers differed from our DFT code's by a mean 0.004 eV (0.6% of their mean size), and by at most 0.03."], "outcome": "The top is a saddle that was converged on DFT's forces, with a negative curvature along its mode. DFT relaxations from its two sides gave the structures before and after it. Those could stop at 0.05 eV/Å, so either may be a shelf and no true minimum.", "top_above_the_reactants_eV": {"rev-vdW-DF2": 0.33, "r²SCAN+rVV10": 0.28, "optB88-vdW": 0.31, "RPBE": 0.38, "range": "0.10 eV, 31% of their mean size (0.05 eV without RPBE)"}, "reaction_energy_eV": {"rev-vdW-DF2": -0.6, "r²SCAN+rVV10": -0.72, "optB88-vdW": -0.61, "RPBE": -0.55, "range": "0.17 eV, 27% of their mean size (0.12 eV without RPBE)", "signs": "agree"}, "rates": {"about": "By transition-state theory, at kT/h over the highest in free energy of the top and the two sides, with no tunnelling, diffusion or count of equivalent paths. Where two fragments meet, a constant is per site, and is to be multiplied by both coverages. The adsorbate's atoms vibrate harmonically on a rigid slab, with imaginary modes and those under 50 cm⁻¹ raised to that, which understates the entropy of what is loosely bound.", "°C": [200, 300, 400], "forward": {"rev-vdW-DF2_zero_point_change_to_the_top_eV": -0.01, "rev-vdW-DF2_prefactor_over_the_top_at_300_°C_per_s": "2.5e+12", "log10_rate_constant_per_s": {"rev-vdW-DF2": [8.9, 9.5, 9.9], "r²SCAN+rVV10": [9.4, 10.0, 10.3], "optB88-vdW": [9.1, 9.7, 10.1], "RPBE": [8.4, 9.1, 9.6], "range": [1.0, 0.9, 0.7], "range_without_RPBE": [0.5, 0.5, 0.4]}}, "backward": {"rev-vdW-DF2_zero_point_change_to_the_top_eV": -0.01, "rev-vdW-DF2_prefactor_over_the_top_at_300_°C_per_s": "4.7e+12", "log10_rate_constant_per_s": {"rev-vdW-DF2": [2.8, 4.6, 5.8], "r²SCAN+rVV10": [2.1, 4.0, 5.3], "optB88-vdW": [3.0, 4.7, 5.9], "RPBE": [2.9, 4.6, 5.8], "range": [0.9, 0.7, 0.6], "range_without_RPBE": [0.9, 0.7, 0.6]}}}, "in_rev-vdW-DF2": {"apart": {"SiF2I*": "Si to 1 Mo and 1 Si; I to 1 Si", "SiF2*": "Si to 1 Mo and 1 Si", "I*": "I to 1 Mo and 1 Si"}, "along_the_path": {"before": {"eV_against_the_top_on_the_structures_mesh": -0.13, "parting_Si2–I4_Å": 2.64, "bonded": "Si to 1 Si; I to 1 Mo and 1 Si"}, "top": {"eV_against_the_top_on_the_structures_mesh": 0.0, "parting_Si2–I4_Å": 3.02, "bonded": "Si to 1 Si; I to 1 Mo and 1 Si"}, "after": {"eV_against_the_top_on_the_structures_mesh": -0.42, "parting_Si2–I4_Å": 4.0, "bonded": "Si to 2 Si; I to 1 Mo and 1 Si"}}, "at_the_top": {"bonds_to_the_slab_Å": {"Si2–Si(s)": [2.31], "I4–Si(s)": [2.73], "I4–Mo(s)": [2.96]}, "own_bonds_Å": {"F1–Si2": 1.6, "Si2–F3": 1.6, "Si2–I4": 3.02}, "bader_charge_e": -0.48, "bader_charges_e": {"F1": -0.85, "Si2": 1.57, "F3": -0.87, "I4": -0.34}, "work_function_eV": {"clean": 5.07, "with_it": 4.99}, "d_band_centre_of_the_bonded_atoms_when_clean_eV": -0.1, "largest_move_of_a_slab_atom_Å": 0.95, "wavenumbers_cm-1": "126i 60 63 75 97 114 145 151 179 352 825 876", "structure_Å": "F1 0.00 0.00 2.75; Si2 1.00 0.36 1.55; F3 2.42 0.57 2.27; I4 0.45 3.33 1.53; Si(s) 0.30 0.19 -0.64; Mo(s) 1.12 4.33 -1.17; Si(s) -1.87 2.71 0.23"}}, "notes_on_the_results": {"doubts": ["I* moves an atom of the slab by 0.85 Å, so it doesn't simply lie on the face as that was cut.", "The top moves an atom of the slab by 0.95 Å, so it doesn't simply lie on the face as that was cut."]}, "run_times": ["a search for a fragment's poses with the learned potential PET-MAD (64 atoms): 392 s on 16 vCPUs (AMD EPYC).", "a search for a step's saddles with the learned potential PET-MAD (64 atoms): 639 s on 16 vCPUs (Intel Xeon).", "rev-vdW-DF2 search for a saddle and its ends in our DFT code, with the learned potential PET-MAD choosing the steps (64 atoms): 404 s on 16 vCPUs (AMD EPYC).", "rev-vdW-DF2 relaxation of a slab in our DFT code (60 atoms): 35 s on 16 vCPUs (Intel Xeon).", "rev-vdW-DF2 single point on a slab in our DFT code, with a search for lower electronic states, 3 runs (60 to 64 atoms): 17 to 202 s each on 16 vCPUs (AMD EPYC).", "r²SCAN+rVV10 single point on a slab in our DFT code, with a search for lower electronic states, 2 runs (60 to 64 atoms): 61 to 67 s each on 16 vCPUs (AMD EPYC).", "optB88-vdW single point on a slab in our DFT code, with a search for lower electronic states, 2 runs (60 to 64 atoms): 47 to 101 s each on 16 vCPUs (Intel Xeon).", "RPBE single point on a slab in our DFT code, with a search for lower electronic states, 2 runs (60 to 64 atoms): 29 to 34 s each on 16 vCPUs (AMD EPYC, Intel Xeon).", "searches for saddles and their ends with a learned potential, and not DFT (64 atoms): 16 s on one shared H100.", "rev-vdW-DF2 force constants of an adsorbate by finite differences in our DFT code (64 atoms): 454 s on 16 vCPUs (AMD EPYC)."]}